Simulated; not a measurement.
{"formula": "Sr6AsP2N", "space_group": "P2_1/c", "property": "relaxed structure and formation energy", "method": {"name": "r²SCAN+rVV10", "program": "dft"}, "notes": ["A learned potential took the relaxation's first steps, and DFT finished it. No distortion of lower symmetry was looked for, except any that an order of spins or orbitals brings, so the crystal may be unstable against one.", "The hull is built from a list of measured and predicted phases of these elements, in the same method. Most of those were relaxed by a learned potential and then loosely by DFT, which in a few left the potential's cell as it was.", "A label such as Sr1 counts that element's sites, in the structure's order.", "Our list of phases has no other structure of this formula, so none was compared.", "The gap in r²SCAN+rVV10 is typically 20 to 30% too narrow, by our tests."], "values": {"formation_energy_eV_per_atom": -1.132, "energy_above_hull_meV_per_atom": 73, "cohesive_energy_eV_per_atom": 3.79, "band_gap_eV": 1.15, "gap_is_direct": false, "least_direct_gap_eV": 1.19, "density_g_per_cm3": 3.81, "volume_Å3_per_atom": 29.48, "magnetic_order": "none", "dimensions_of_bonding": 3, "is_polar": false, "nearest_neighbours_Å": {"Sr–N": 2.59, "Sr–As": 2.99, "Sr–P": 3.04}, "neighbours": {"Sr1": "1 N at 2.64 Å, 1 As at 3.01 Å and 2 P at 3.04 and 3.05 Å [SrNAsP₂, with angles of 88 to 135°]", "Sr2": "1 N at 2.59 Å, 1 As at 3.02 Å, 3 P (1 at 3.04, 1 at 3.41 and 1 at 3.74 Å) and 5 Sr at 3.65 to 3.85 Å", "Sr3": "1 N at 2.69 Å, 1 As at 2.99 Å, 3 P (1 at 3.07, 1 at 3.36 and 1 at 3.80 Å) and 5 Sr at 3.64 to 3.90 Å", "As": "6 Sr (2 at 2.99, 2 at 3.01 and 2 at 3.02 Å)", "P": "8 Sr at 3.04 to 3.80 Å", "N": "6 Sr (2 at 2.59, 2 at 2.64 and 2 at 2.69 Å)"}, "lowest_mixture_of_other_formulas": [{"formula": "Sr3P2", "space_group": "I-42d", "share_of_atoms": 0.5, "formation_energy_eV_per_atom": -1.271, "structure_is_from": "the Materials Project"}, {"formula": "Sr3AsN", "space_group": "Pnma", "share_of_atoms": 0.5, "formation_energy_eV_per_atom": -1.138, "structure_is_by_analogy": true}], "energy_above_that_mixture_meV_per_atom": 73}, "structure": {"cell": {"a": 7.272, "b": 7.76, "c": 12.716, "beta": 124.73}, "sites": [["Sr", "4e", 0.138, 0.0638, 0.269], ["Sr", "4e", 0.2705, 0.6736, 0.0619], ["Sr", "4e", 0.4021, 0.2073, 0.0714], ["As", "2a", 0, 0, 0], ["P", "4e", 0.2716, 0.0737, 0.7481], ["N", "2d", 0.5, 0, 0.5]], "relaxed_in": "r²SCAN+rVV10", "before_relaxation": {"source": "a calculated one from the Alexandria database", "space_group": "P2_1/c", "cell": {"a": 7.31, "b": 7.81, "c": 12.851, "beta": 124.54}, "sites": [["Sr", "4e", 0.1363, 0.0646, 0.2687], ["Sr", "4e", 0.2707, 0.6726, 0.0623], ["Sr", "4e", 0.4043, 0.2068, 0.0737], ["As", "2a", 0, 0, 0], ["P", "4e", 0.2721, 0.0745, 0.747], ["N", "2d", 0.5, 0, 0.5]]}}, "notes_on_the_results": {"notes": ["Through its 1 As, 2 P and 1 N, Sr1 shares edges with 6 Sr, and corners with 12 Sr (Sr–N/P/As–Sr 89 to 180°). Through their 1 As, 3 P and 1 N, Sr2 and Sr3 each share edges with 9 Sr, and corners with 13 Sr (Sr–As/P/N–Sr 94 to 180°).", "The formation energy is relative to fcc Sr (ferromagnetic in r²SCAN+rVV10, unlike the real metal; the moments lower that metal by about 8 meV per Sr atom), grey As, black P (measured enthalpies usually start from red P or else from white P, which lies higher) and N₂ molecules.", "No moments survive from a start with parallel spins.", "The band gap is indirect, from the zone-boundary point k = (0.5, 0.5, −0.5) to Γ. The least direct gap lies at Γ. Here k is in the reciprocal axes of the conventional cell."], "on_the_method": {"known_error": "On compounds with a large volume per atom in our tests, it missed measured formation enthalpies by 0.06 eV per atom and volumes by 1.7% on average. Its competing phases and elements may have used any of our builds. Put on one zero, their energies agreed within 0.13 meV per atom in nine of ten, but about one magnetic run in fifty ended in another state."}}, "run_times": {"relaxation_and_ground_state": ["The learned potential PET-MAD, first guess at the structure, which DFT may not use (20 atoms): 17 s on 4 vCPUs (AMD EPYC).", "r²SCAN+rVV10 single point, 2 runs (20 atoms): 10 s (72 k-points) and 11 s (24 k-points, spin-polarised) on 16 vCPUs (AMD EPYC).", "r²SCAN+rVV10 relaxation (20 atoms, 24 k-points, 5 steps): 13 s on 16 vCPUs (AMD EPYC).", "r²SCAN+rVV10 single point with band energies, 2 runs (20 atoms, 24 k-points): 10 s (bands at 10 k-points) and 16 s (bands at 54 k-points) on 16 vCPUs (AMD EPYC).", "Together these used 17 vCPU-minutes."]}}